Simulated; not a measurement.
{"material": "amorphous C₉₂H₈ at 3.455 g/cm³", "family": "covalent amorphous films", "design": {"base": "C", "second": "H", "second_percent": 8, "third": null, "third_percent": 0, "fourth": null, "fourth_percent": 0, "packing": 104}, "nominal_atomic_percent": {"C": 92.0, "H": 8.0}, "method": "One cell of this glass, which learned potentials quenched from the melt and DFT then relaxed. One cell's values scatter about the glass's. Springs hindered gas molecules from forming while it was hot, and where there is Si they also hinder any O from bonding to C or H. The density is an input. So fast a quench leaves far more dangling bonds than a real film has, and the composition may really crystallise or unmix. VASP then calculated the cells in r²SCAN+rVV10 at one k-point, without spin. A cell counts as relaxed if no force is over 0.15 eV/Å. A learned potential proposes how the ions follow a strain or a field, and directions in which it slides are pinned. That can leave one cell's modulus a fifth too high. The moduli are Voigt's averages, an upper bound. Neighbours are counted within 0.4 Å of the sum of their covalent radii but not across four-membered rings, and their means are over the atoms other than hydrogen. The mean bond length averages each kind of bond's median, and leaves out bonds to hydrogen. The formation energy is from the elements' crystals and molecules, whose runs had their own cutoff and k-meshes, with no correction. The electrons' responses are plain r²SCAN's. The spectrum is of independent electrons on a finer mesh, with the empty bands raised by HSE06's shift. The index is at 633 nm, from ε∞ in a finite field, with that spectrum's dispersion. A defect's absorption can pull a cell's index below √ε∞.", "check_against_measurements": {"summary": "Against measurements on deposited films, at their measured densities, this method's mean error, and its root-mean-square error in a change, were: Young's modulus 15% high and 31% (9 cases, and 4 with no value); index 31% high and 76% (10 cases, and 7 with no value); dielectric constant κ 4% low and 23% (13 cases, and 1 with no value). Over amorphous materials of all sorts, they were 1% high and 2% for 50 bond lengths, and 1% high and 13% for 53 coordination numbers. The index did no better than predicting no change. No formation energy or thermal conductivity was compared.", "properties": {"Young's modulus": {"bar": "missed, with an error in a change of 31%, against a bar of 22% and 143% for predicting no change", "least_change_taken_as_resolved": "37%"}, "dielectric constant κ": {"bar": "missed, with an error in a change of 23%, against a bar of 15% and 40% for predicting no change", "least_change_taken_as_resolved": "27%"}, "mean bond length": {"bar": "missed, with an error in a change of 2.7% among films, against a bar of 2% and 22% for predicting no change", "least_change_taken_as_resolved": "4%"}, "mean coordination number": {"bar": "missed, with an error in a change of 13% (15% among films), against a bar of 10% and 69% for predicting no change", "least_change_taken_as_resolved": "17%"}}, "failed": {"refractive index": "an error in a change of 76%, against a bar of 3.5% and 18% for predicting no change"}}, "atoms_in_the_cell": {"C": 96, "H": 8}, "density_g_per_cm3": 3.455, "youngs_modulus_gpa": 949.204, "mean_coordination": 3.875, "mean_bond_length_angstrom": 1.508, "formation_energy_ev_per_atom": 0.611, "pressure_gpa": 42.091, "bulk_modulus_gpa": 497.256, "shear_modulus_gpa": 401.575, "hse06_gap_between_levels_at_gamma_ev": 0.709, "failures": ["It gave no response to a field. Its ε∞ was very uneven or far too large, as a level in the gap can make it, and is left out."], "structure_from_the_learned_potential": {"cubic_cell_side_angstrom": 8.233, "positions_angstrom": {"C": [[3.061, 3.179, 7.247], [7.338, 1.26, 6.511], [3.569, 7.683, 3.611], [5.896, 6.513, 7.293], [2.897, 1.718, 4.076], [8.225, 3.695, 1.556], [2.892, 5.887, 7.275], [7.854, 0.169, 3.613], [3.832, 5.277, 6.356], [6.533, 6.566, 2.826], [3.045, 6.928, 1.207], [3.765, 6.813, 2.481], [2.052, 4.481, 5.159], [1.666, 7.53, 1.417], [5.774, 3.714, 2.07], [6.922, 3.824, 5.494], [6.183, 2.061, 3.95], [0.329, 2.669, 7.755], [2.214, 3.568, 2.864], [5.902, 2.886, 0.576], [2.517, 3.326, 0.259], [3.792, 5.386, 2.743], [7.825, 1.451, 1.577], [7.7, 8.192, 6.147], [3.073, 0.724, 2.931], [1.089, 0.064, 6.102], [5.408, 5.759, 4.739], [2.873, 7.01, 4.856], [1.418, 7.462, 4.925], [4.552, 2.984, 5.489], [6.115, 1.729, 6.809], [5.401, 1.51, 8.164], [0.194, 2.216, 6.297], [4.293, 4.73, 0.576], [5.271, 0.779, 2.032], [1.898, 8.106, 7.323], [7.484, 1.606, 3.32], [7.302, 7.098, 7.036], [3.869, 7.435, 5.948], [7.508, 2.623, 0.677], [0.141, 6.52, 4.926], [2.115, 4.621, 0.892], [0.384, 4.111, 7.499], [0.591, 6.653, 2.0], [3.09, 5.568, 0.411], [1.072, 0.242, 3.804], [7.202, 5.207, 3.284], [2.523, 1.184, 7.804], [1.081, 1.674, 1.731], [4.142, 5.103, 4.124], [6.351, 4.584, 4.336], [2.361, 4.857, 2.383], [5.952, 2.635, 5.634], [8.183, 6.01, 0.838], [1.434, 1.552, 4.39], [0.815, 4.382, 4.806], [5.801, 6.161, 1.524], [8.003, 7.338, 0.083], [4.93, 8.134, 4.169], [5.638, 3.379, 3.504], [6.344, 5.086, 7.726], [3.822, 0.918, 0.311], [0.939, 2.967, 2.543], [4.852, 4.904, 1.824], [4.219, 3.852, 6.698], [3.154, 3.007, 3.573], [5.943, 0.318, 0.808], [7.341, 0.091, 1.161], [1.364, 1.508, 5.842], [7.323, 7.601, 4.738], [0.678, 4.728, 0.572], [7.082, 4.413, 2.027], [5.331, 7.193, 0.358], [3.928, 1.251, 1.771], [8.223, 3.24, 5.11], [3.167, 7.317, 7.192], [3.078, 5.47, 5.038], [0.295, 5.407, 3.922], [7.622, 7.509, 2.435], [5.215, 4.068, 7.908], [0.343, 2.444, 3.834], [1.729, 0.467, 2.424], [2.694, 1.908, 6.526], [6.861, 5.406, 0.913], [5.49, 0.929, 3.36], [1.615, 2.123, 0.35], [3.708, 1.656, 5.426], [1.109, 7.724, 0.124], [1.309, 5.819, 2.946], [8.042, 6.012, 6.321], [3.897, 7.66, 0.207], [4.522, 0.396, 5.5], [7.413, 4.68, 6.736], [4.915, 6.252, 6.123], [5.964, 7.02, 4.152], [4.32, 3.623, 4.141]], "H": [[3.882, 2.332, 1.841], [1.206, 4.26, 6.851], [1.904, 5.649, 6.977], [4.722, 7.243, 2.23], [0.755, 6.041, 6.808], [5.389, 0.585, 6.144], [2.369, 3.68, 5.776], [1.938, 6.502, 3.439]]}}, "structure_relaxed_by_dft": {"cubic_cell_side_angstrom": 8.233, "positions_angstrom": {"C": [[3.064, 3.173, 7.244], [7.326, 1.284, 6.492], [3.555, 7.662, 3.613], [5.896, 6.527, 7.304], [2.905, 1.708, 4.071], [8.232, 3.704, 1.554], [2.887, 5.866, 7.268], [7.853, 0.176, 3.609], [3.841, 5.264, 6.354], [6.532, 6.577, 2.829], [3.049, 6.911, 1.195], [3.75, 6.787, 2.475], [2.053, 4.486, 5.133], [1.665, 7.531, 1.421], [5.774, 3.722, 2.063], [6.928, 3.847, 5.492], [6.225, 2.062, 3.96], [0.326, 2.659, 7.774], [2.226, 3.561, 2.858], [5.905, 2.891, 0.582], [2.582, 3.333, 0.305], [3.778, 5.37, 2.736], [7.831, 1.461, 1.607], [7.715, 8.211, 6.179], [3.06, 0.692, 2.949], [1.083, 0.073, 6.111], [5.409, 5.778, 4.737], [2.87, 6.996, 4.861], [1.408, 7.464, 4.927], [4.562, 2.972, 5.481], [6.121, 1.76, 6.827], [5.392, 1.504, 8.162], [0.193, 2.241, 6.274], [4.244, 4.638, 0.593], [5.271, 0.815, 2.042], [1.918, 8.106, 7.316], [7.5, 1.6, 3.286], [7.301, 7.106, 7.045], [3.86, 7.425, 5.949], [7.512, 2.625, 0.692], [0.132, 6.537, 4.935], [2.107, 4.62, 0.899], [0.384, 4.101, 7.498], [0.592, 6.659, 1.999], [3.081, 5.559, 0.411], [1.068, 0.245, 3.803], [7.192, 5.23, 3.282], [2.538, 1.188, 7.8], [1.093, 1.671, 1.73], [4.145, 5.097, 4.118], [6.353, 4.606, 4.337], [2.353, 4.86, 2.39], [5.986, 2.638, 5.616], [8.189, 6.026, 0.832], [1.43, 1.559, 4.388], [0.814, 4.4, 4.802], [5.792, 6.169, 1.523], [7.994, 7.361, 0.096], [4.871, 8.166, 4.159], [5.658, 3.398, 3.505], [6.335, 5.091, 7.732], [3.824, 0.901, 0.298], [0.957, 2.966, 2.532], [4.852, 4.904, 1.816], [4.235, 3.831, 6.688], [3.178, 2.991, 3.542], [5.959, 0.357, 0.823], [7.352, 0.097, 1.173], [1.361, 1.517, 5.839], [7.31, 7.631, 4.746], [0.678, 4.727, 0.571], [7.084, 4.431, 2.018], [5.335, 7.211, 0.376], [3.91, 1.16, 1.772], [8.227, 3.256, 5.107], [3.162, 7.297, 7.192], [3.091, 5.466, 5.03], [0.279, 5.433, 3.929], [7.623, 7.512, 2.437], [5.231, 4.064, 7.9], [0.357, 2.455, 3.831], [1.724, 0.46, 2.424], [2.677, 1.928, 6.518], [6.865, 5.418, 0.914], [5.428, 1.012, 3.394], [1.621, 2.125, 0.351], [3.706, 1.664, 5.429], [1.107, 7.771, 0.129], [1.297, 5.817, 2.947], [8.041, 6.018, 6.333], [3.903, 7.643, 0.194], [4.508, 0.394, 5.512], [7.411, 4.687, 6.739], [4.915, 6.253, 6.123], [5.954, 7.056, 4.152], [4.336, 3.618, 4.136]], "H": [[3.838, 2.259, 1.85], [1.225, 4.227, 6.865], [1.911, 5.618, 6.939], [4.715, 7.133, 2.255], [0.751, 6.051, 6.828], [5.395, 0.521, 6.112], [2.378, 3.643, 5.683], [1.929, 6.496, 3.437]]}}, "run_times": ["melt and quenches on learned NEPs in LAMMPS, and an anneal on PET-MAD-S 1.6, 6 runs (103 to 110 atoms): 4,279 to 7,932 s each on 4 vCPUs (AMD EPYC, Intel Xeon).", "r²SCAN+rVV10 relaxation in VASP, 6 runs (103 to 110 atoms): 311 to 662 s each on 16 vCPUs (AMD EPYC).", "r²SCAN response to a field in VASP, 3 runs (103 to 110 atoms): 486 to 845 s each on 16 vCPUs (AMD EPYC, Intel Xeon).", "r²SCAN+rVV10 force constants in VASP (104 atoms): 302 s on 16 vCPUs (Intel Xeon).", "r²SCAN+rVV10 elastic constants in VASP, 5 runs (103 to 110 atoms): 617 to 1,029 s each on 16 vCPUs (AMD EPYC).", "HSE06 levels in VASP, 4 runs (103 to 110 atoms): 48 to 389 s each on 16 vCPUs (AMD EPYC).", "r²SCAN optical spectrum in VASP, 4 runs (103 to 110 atoms): 228 to 305 s each on 16 vCPUs (AMD EPYC).", "r²SCAN response to a field in VASP, with no result: 2,113 s on 16 vCPUs (AMD EPYC).", "r²SCAN+rVV10 force constants in VASP, with no result, 2 runs: 179 to 371 s each on 16 vCPUs (AMD EPYC, Intel Xeon).", "r²SCAN+rVV10 elastic constants in VASP, with no result: 431 s on 16 vCPUs (AMD EPYC)."]}